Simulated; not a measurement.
{"formula": "LaCuAu", "space_group": "P-6m2", "property": "orbital make-up of the electronic states", "method": {"name": "r²SCAN, with Löwdin's projections of the states", "program": "our DFT code", "known_error": "In our tests on 61 crystals, our DFT code and VASP agreed within 0.05 eV on a centre and 1 point on a share nine times in ten, but another choice of orbitals often changes a share by 10 to 60% of itself, and typically moves a centre by 0.1 eV, or by 0.3 for an early metal's d and 0.7 for a metal's p."}, "notes": ["Our DFT code projects the states on free atoms' orbitals, made orthogonal by Löwdin's method, and our own script averages over energy, so counts and shares are approximate.", "A shell's centre is the mean energy of the middle 80% of its filled states, over all its element's atoms, and its marks are the means around their 10% and 90% points. Its count includes its share of the bonds, so a formally empty shell has one too.", "Energies are from the Fermi level, and states are counted down to −12 eV, or −17 for La 5d. A shell may have gaps between its marks, so its centre is a mean and needn't be a level. Weight in a distant band can pull a mark far out, and the centre too.", "Densities of states are of both spins, and are converged to about 5%, except beside narrow peaks and in dips. Those at the Fermi level are averaged over about 0.1 eV, so beside a steep edge they take in its tail.", "The rest of the states lies in shells that aren't named, such as most elements' outer s, or in no orbital, as between the atoms. Most metals' empty p shells aren't projected on, so their neighbours' counts and shares take in part of that weight.", "The d shell of La is wide enough to take in part of the neighbours' states, so its weight in the filled states and at the Fermi level can be too high.", "The f shell of La is empty in the free atom, so its count is mixed in from other states, and its weight in the filled states and at the Fermi level depends much on the projection.", "These states are calculated without spin–orbit coupling, which would split Au 5d."], "structure": {"cell": {"a": 4.496, "c": 3.87}, "sites": [["La", "1a", 0, 0, 0], ["Cu", "1d", "1/3", "2/3", 0.5], ["Au", "1f", "2/3", "1/3", 0.5]], "relaxed_in": "r²SCAN", "starting_structure": "a calculated one from the Open Quantum Materials Database"}, "values": {"filled_shells": {"La 5d": {"electrons_per_atom": 2.2, "centre_eV": -2.52, "lower_mark_eV": -5.6, "upper_mark_eV": -0.2}, "La 4f": {"electrons_per_atom": 0.2, "centre_eV": -2.19, "lower_mark_eV": -5.3, "upper_mark_eV": -0.1}, "Cu 3d": {"electrons_per_atom": 9.7, "centre_eV": -2.84, "lower_mark_eV": -3.9, "upper_mark_eV": -2.3}, "Au 5d": {"electrons_per_atom": 9.6, "centre_eV": -5.12, "lower_mark_eV": -5.7, "upper_mark_eV": -3.7}}, "states_at_the_fermi_level_per_eV_per_atom": 0.6, "mean_states_per_eV_per_atom_in_ranges_from_the_fermi_level": {"−1.5 to 0 eV": 0.44, "−0.3 to 0 eV": 0.75, "0 to 0.3 eV": 0.57, "0 to 1.5 eV": 0.86}, "shares_at_the_fermi_level_percent": {"La 5d": 54, "La 4f": 7, "Cu 3d": 3, "Au 5d": 3, "the rest": 32}, "states_at_the_fermi_level_per_eV_per_atom_of_its_element": {"La 5d": 0.97, "La 4f": 0.12, "Cu 3d": 0.061, "Au 5d": 0.057}}, "ground_state": {"method": "r²SCAN", "program": "our DFT code", "energy_above_hull_meV_per_atom": 5, "magnetic_order": "none"}, "notes_on_the_results": {"notes": ["Within 1.5 eV of the Fermi level the density of states, per eV and atom and averaged over about 0.1 eV, is highest (1.38) at +1.00 eV. It stays above half of that from +0.33 to +1.33 eV. Within 1.5 eV of the Fermi level it is lowest (0.24) at −0.75 eV.", "The remaining notes are on the crystal's structure and ground state.", "The crystal's relaxation began in space group Imm2 with 6 atoms in the primitive cell, and ended within 0.03 Å of the higher symmetry of space group P-6m2."]}, "run_times": {"this_property": ["Our DFT code, r²SCAN single point with density of states (3 atoms, 9×9×9 k-mesh, 17×17×17 k-mesh for the density of states): 29 s on 4 vCPUs (AMD EPYC)."]}}